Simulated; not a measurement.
{"formula": "CuMo3S4", "space_group": "P-1", "property": "surface energy and work function", "of": {"face": "(0 1 0)", "termination": "Cu, with S at 0.18 Å beneath it as cut"}, "method": {"name": "r²SCAN on a slab", "program": "dft", "known_error": "In our r²SCAN tests, work functions were 0.2 eV too low on average and up to 0.7 (37 faces of 16 crystals), and five elements' mean surface energies within 21% of measurement; compounds' are untested."}, "notes": ["The surface stress is rough: in our test on one face of a metal, it went from 0.8 to 1.9 N/m with the mesh and the thickness.", "The cut breaks 4.8 Cu–S (2.34 Å), 4.8 Mo–S (2.55 Å), 2.4 Cu–Cu (2.59 Å) and 2.4 Mo–Mo (3.22 Å) bonds per nm², for the two new faces together.", "The slab is bare and stoichiometric. A learned potential (PET-OMat) chose its cut and starting positions, from which r²SCAN relaxed it. A reconstruction may have been missed, and no other thickness was tried."], "caution": "Some of these results are doubtful; see the notes after them.", "structure": {"cell": {"a": 6.455, "b": 6.578, "c": 6.556, "alpha": 97.43, "beta": 96.84, "gamma": 92.54}, "sites": [["Cu", "2i", 0.1586, 0.4062, 0.4399], ["Mo", "2i", 0.2253, 0.0444, 0.9069], ["Mo", "2i", 0.4071, 0.7232, 0.035], ["Mo", "2i", 0.4569, 0.0995, 0.2794], ["S", "2i", 0.1395, 0.885, 0.2141], ["S", "2i", 0.2034, 0.698, 0.6906], ["S", "2i", 0.2716, 0.3779, 0.1192], ["S", "2i", 0.3703, 0.2155, 0.6397]], "relaxed_in": "r²SCAN", "starting_structure": "a calculated one from the Materials Cloud three-dimensional crystals database, as copied in the data set Massive Atomic Diversity", "slab": {"atoms": 32, "thickness_A": 13.0, "surface_cell": {"a": 6.46, "b": 6.56, "gamma": 83.2}}}, "values": {"surface_energy_J_per_m2": 0.44, "work_function_eV": 5.14, "tensile_surface_stress_averaged_over_directions_N_per_m": -0.9, "outer_atoms_move_out_from_slab_middle_A": {"Cu": -1.0}}, "ground_state": {"method": "r²SCAN", "program": "dft", "energy_above_hull_meV_per_atom": 24, "magnetic_order": "none"}, "notes_on_the_results": {"notes": ["Relaxing moves Cu atoms by up to 1.1 Å, so the values are of a face that has rearranged, and may no longer end as it was cut."]}, "run_times": {"this_property": ["The learned potential PET-OMat, first guess at the structure, which DFT may not use (16 atoms): 10 s on 4 vCPUs (AMD EPYC).", "The learned potential PET-OMat, screening and relaxations of candidate slabs, 3 runs (at most 112 atoms): from 56 s (1 face) to 6.7 min (17 faces) on 16 vCPUs (AMD EPYC), summing to 9.5 min.", "r²SCAN relaxation in a fixed cell, 3 runs (32 atoms, 36 k-points, cell with vacuum): from 53 s (7 steps) to 1.8 min (8 steps) on 16 vCPUs (AMD EPYC), summing to 4.0 min.", "r²SCAN single point, 6 runs: from 45 s to 71 s (both of those: 16 atoms, 891 k-points) on 16 vCPUs (AMD EPYC), summing to 5.8 min.", "Together these used 5.1 vCPU-hours.", "These runs were for 3 cuts of its faces together."]}}